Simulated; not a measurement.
{"formula": "Mn3Cr4CmO12", "space_group": "Im-3", "property": "phonon spectrum", "method": {"name": "harmonic phonons by finite displacements in r²SCAN+U", "program": "The DFT code for the forces and phonopy 4.13 for the interpolation, with our own scripts for the force constants and sums", "known_error": "In our tests of r²SCAN on magnetic insulators, mostly with a U, the highest optical frequency at Γ, without any longitudinal shift, was typically 1% from the measured one and at worst 35% (17 crystals), and the entropy, which lacks the spins' part, up to 22% too low (4)."}, "notes": ["The force constants are from frozen waves at 3 distinct wavevectors, on a superlattice that is at least 12 Å across.", "The LO–TO splitting is from Born charges and ε∞ found by perturbation theory with PBEsol+U, on the crystal as relaxed in PBEsol+U, with a U of 4 eV on Cm, 2.8 eV on Cr and 3.9 eV on Mn, so the longitudinal modes and the highest frequency are less sure than the rest.", "The optical frequencies at Γ are without the shift of the longitudinal modes.", "The sums over the modes are given whether or not the crystal survives to each temperature, and leave out anharmonicity, thermal expansion and the spins' part.", "The forces are those of its calculated ferrimagnetic order at 0 K.", "An instability between the calculated wavevectors could be missed, as could a weak one to a uniform strain.", "The Debye temperature is that of a Debye spectrum with the same mean frequency, and can lie far from the usual one, which rests on the sound waves.", "The dispersion's lines are in the reciprocal axes of the conventional cell, and run from Γ up to the wave that doubles the primitive cell. A point with * is interpolated, which is least sure for the lowest branches, and can make a real mode imaginary. At ζ = 0 the longitudinal modes have their shift for that direction.", "The vibrations are calculated without spin–orbit coupling, which can shift them with such heavy atoms.", "We haven't tested the vibrations of any compound of Np, Pu, Am or Cm against measurement.", "The remaining notes are on the crystal's structure and ground state.", "Nearly all the compounds of Cm from which the hull is built are copies of like elements' compounds, so a missing competing phase is likelier than usual.", "In our tests on oxides, the gap in r²SCAN with a U missed measured ones by 0.5 eV on average, and was about as often too wide as too narrow.", "r²SCAN+U can choose the wrong magnetic order, or give one to a crystal that really has none."], "values": {"has_imaginary_modes": false, "highest_frequency_cm-1": 688, "optical_frequencies_at_gamma_cm-1": [85, 85, 85, 112, 112, 112, 191, 191, 191, 223, 223, 223, 245, 245, 252, 253, 253, 253, 317, 317, 317, 323, 323, 323, 323, 323, 414, 414, 414, 430, 430, 430, 453, 506, 506, 506, 542, 546, 550, 550, 550, 550, 550, 557, 557, 557, 579, 579, 579, 603, 603, 606, 606, 606, 656, 656, 656], "highest_longitudinal_frequency_at_gamma_cm-1": 667, "frequencies_at_zone_boundary_cm-1": {"N": [68, 76, 94, 121, 122, 128, 141, 152, 153, 165, 174, 183, 185, 185, 221, 258, 269, 275, 278, 284, 285, 286, 305, 306, 311, 329, 346, 369, 377, 379, 382, 392, 392, 394, 399, 472, 511, 511, 520, 532, 534, 550, 552, 553, 555, 556, 557, 561, 563, 572, 576, 583, 596, 602, 608, 611, 669, 671, 677, 688], "H": [86, 86, 86, 128, 128, 128, 146, 146, 146, 187, 187, 187, 221, 221, 221, 222, 222, 222, 293, 293, 293, 301, 301, 301, 314, 334, 334, 369, 369, 369, 377, 377, 377, 402, 402, 488, 517, 517, 517, 537, 537, 537, 540, 540, 540, 562, 562, 564, 564, 564, 583, 583, 583, 587, 626, 626, 668, 668, 668, 673]}, "dispersion_cm-1": {"(ζ, 0, 0)": {"ζ = 0": [0, 0, 0, 85, 85, 92, 112, 112, 126, 191, 191, 192, 223, 223, 223, 245, 245, 252, 253, 253, 262, 317, 317, 318, 323, 323, 323, 323, 334, 414, 414, 414, 430, 430, 449, 453, 506, 506, 506, 542, 546, 550, 550, 550, 550, 557, 557, 557, 577, 579, 579, 603, 603, 605, 606, 606, 656, 656, 656, 667], "ζ = 1/2*": [71, 72, 88, 105, 111, 120, 132, 134, 172, 173, 177, 191, 195, 197, 204, 235, 251, 261, 277, 279, 286, 301, 307, 313, 325, 334, 334, 354, 366, 367, 376, 402, 407, 410, 411, 474, 509, 515, 523, 538, 540, 540, 541, 551, 555, 556, 559, 563, 566, 568, 581, 585, 593, 596, 612, 618, 668, 668, 671, 678], "ζ = 1": [86, 86, 86, 128, 128, 128, 146, 146, 146, 187, 187, 187, 221, 221, 221, 222, 222, 222, 293, 293, 293, 301, 301, 301, 314, 334, 334, 369, 369, 369, 377, 377, 377, 402, 402, 488, 517, 517, 517, 537, 537, 537, 540, 540, 540, 562, 562, 564, 564, 564, 583, 583, 583, 587, 626, 626, 668, 668, 668, 673]}, "(ζ, ζ, 0)": {"ζ = 0": [0, 0, 0, 85, 85, 92, 112, 112, 126, 191, 191, 192, 223, 223, 223, 245, 245, 252, 253, 253, 262, 317, 317, 318, 323, 323, 323, 323, 334, 414, 414, 414, 430, 430, 449, 453, 506, 506, 506, 542, 546, 550, 550, 550, 550, 557, 557, 557, 577, 579, 579, 603, 603, 605, 606, 606, 656, 656, 656, 667], "ζ = 1/4*": [56, 57, 85, 96, 100, 119, 119, 130, 145, 185, 186, 190, 193, 196, 199, 253, 258, 258, 273, 280, 282, 295, 308, 314, 316, 319, 333, 348, 358, 397, 397, 406, 413, 415, 419, 467, 508, 511, 512, 537, 541, 549, 550, 553, 555, 558, 559, 560, 567, 571, 582, 593, 599, 603, 604, 610, 663, 664, 667, 678], "ζ = 1/2": [68, 76, 94, 121, 122, 128, 141, 152, 153, 165, 174, 183, 185, 185, 221, 258, 269, 275, 278, 284, 285, 286, 305, 306, 311, 329, 346, 369, 377, 379, 382, 392, 392, 394, 399, 472, 511, 511, 520, 532, 534, 550, 552, 553, 555, 556, 557, 561, 563, 572, 576, 583, 596, 602, 608, 611, 669, 671, 677, 688]}, "(ζ, ζ, ζ)": {"ζ = 0": [0, 0, 0, 85, 85, 92, 112, 112, 126, 191, 191, 192, 223, 223, 223, 245, 245, 252, 253, 253, 262, 317, 317, 318, 323, 323, 323, 323, 334, 414, 414, 414, 430, 430, 449, 453, 506, 506, 506, 542, 546, 550, 550, 550, 550, 557, 557, 557, 577, 579, 579, 603, 603, 605, 606, 606, 656, 656, 656, 667], "ζ = 1/2*": [80, 80, 80, 127, 127, 127, 160, 160, 160, 160, 160, 185, 185, 185, 233, 256, 256, 256, 285, 293, 293, 293, 316, 316, 339, 339, 339, 367, 367, 367, 379, 379, 390, 390, 390, 462, 508, 508, 508, 546, 547, 547, 557, 557, 557, 558, 558, 558, 571, 571, 571, 594, 594, 603, 603, 603, 677, 677, 677, 683], "ζ = 1": [86, 86, 86, 128, 128, 128, 146, 146, 146, 187, 187, 187, 221, 221, 221, 222, 222, 222, 293, 293, 293, 301, 301, 301, 314, 334, 334, 369, 369, 369, 377, 377, 377, 402, 402, 488, 517, 517, 517, 537, 537, 537, 540, 540, 540, 562, 562, 564, 564, 564, 583, 583, 583, 587, 626, 626, 668, 668, 668, 673]}}, "density_of_states": {"bin_width_cm-1": 40, "percent_of_modes": [0, 3, 4, 6, 9, 2, 6, 8, 6, 8, 3, 2, 4, 14, 11, 4, 6, 1]}, "mean_frequency_cm-1": 386, "mean_frequency_by_element_cm-1": {"Mn": 261, "Cr": 329, "Cm": 86, "O": 461}, "debye_temperature_of_the_mean_frequency_K": 740, "widest_gap_cm-1": 30, "branch_groups": [{"branches": 36, "range_cm-1": [0, 488], "kinetic_energy_percent": {"O": 40, "Cr": 29, "Mn": 22}}, {"branches": 20, "range_cm-1": [506, 626], "kinetic_energy_percent": {"O": 90}}, {"branches": 4, "range_cm-1": [656, 688], "kinetic_energy_percent": {"O": 89}}], "zero_point_energy_meV_per_atom": 71.7, "vibrational_free_energy_meV_per_atom": {"50 K": 72, "100 K": 70, "200 K": 63, "298 K": 49, "600 K": -29, "1000 K": -188}, "vibrational_entropy_J_per_K_mol_atoms": {"50 K": 0.9, "100 K": 3.7, "200 K": 10.6, "298 K": 17.0, "600 K": 31.7, "1000 K": 43.8}, "isochoric_heat_capacity_J_per_K_mol_atoms": {"50 K": 2.1, "100 K": 6.4, "200 K": 14.0, "298 K": 18.4, "600 K": 22.9, "1000 K": 24.2}, "isochoric_specific_heat_at_298_K_J_per_g_K": 0.453, "mean_on_site_force_constant_N_per_m": {"Mn": 298, "Cr": 375, "Cm": 137, "O": 225}, "rms_displacement_along_one_axis_at_298_K_Å": {"Mn": 0.069, "Cr": 0.052, "Cm": 0.07, "O": 0.073}, "rms_displacement_along_one_axis_at_0_K_Å": {"Mn": 0.04, "Cr": 0.034, "Cm": 0.029, "O": 0.053}}, "structure": {"cell": {"a": 7.4}, "sites": [["Mn", "6b", 0, 0.5, 0.5], ["Cr", "8c", 0.25, 0.25, 0.25], ["Cm", "2a", 0, 0, 0], ["O", "24g", 0, 0.1754, 0.3073]], "relaxed_in": "r²SCAN+U (U = 1.7 eV on Mn and 1 eV on Cr)", "starting_structure": "a guess, made by putting other elements into another crystal's structure, with its cell estimated from like compounds, by learned potentials and a fit to DFT's volumes"}, "ground_state": {"method": "r²SCAN+U", "program": "dft", "energy_above_hull_meV_per_atom": 2, "magnetic_order": "ferrimagnetic"}, "notes_on_the_results": {"notes": ["The zone's boundary is listed only where a wave doubles the cell. The softest mode there has 91% of its kinetic energy on Cm, and moves the atoms mostly across the wavevector. Cm moves furthest."]}, "run_times": {"this_property": ["r²SCAN+U single point (20 atoms, 6×6×6 k-mesh, spin-polarised): 1.7 min on 4 vCPUs (Intel Xeon).", "r²SCAN+U single point, 28 runs (spin-polarised): from 87 s (20 atoms, 6×6×6 k-mesh) to 27 min (40 atoms, 108 k-points) on 16 vCPUs, summing to 4.3 h.", "PBEsol+U single point, 5 runs (20 atoms, spin-polarised): from 10 s (3×3×3 k-mesh, light settings) to 63 s (6×6×6 k-mesh) on 4 vCPUs (Intel Xeon), summing to 2.1 min.", "PBEsol+U search for the lowest filling of the orbitals, 2 runs (20 atoms, 3×3×3 k-mesh, spin-polarised, light settings): 11 to 28 s each on 4 vCPUs (Intel Xeon).", "PBEsol+U relaxation (20 atoms, 4×4×4 k-mesh, spin-polarised, 6 steps): 1.9 min on 4 vCPUs (Intel Xeon).", "PBEsol+U single point with band energies, 2 runs (20 atoms, 6×6×6 k-mesh, spin-polarised): 61 s (bands at 2 k-points) and 78 s (bands at 24 k-points) on 4 vCPUs (Intel Xeon).", "PBEsol+U DFPT permittivity and Born charges with their ground state (20 atoms, 5×5×5 k-mesh, spin-polarised): 2.9 min on 16 vCPUs (Intel Xeon).", "phonopy, phonon spectrum and thermal properties from given force constants (20 atoms): 4 s on 4 vCPUs (AMD EPYC).", "phonopy, phonon density of states from given force constants (20 atoms): 2 s on 4 vCPUs (AMD EPYC).", "phonopy, phonon dispersion from given force constants (20 atoms): 2 s on 4 vCPUs (AMD EPYC).", "Together these used 71 vCPU-hours."]}}